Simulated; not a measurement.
{"reaction": "HfCp(NMe2)3 → HfCp(NMe2)2 + NMe2", "what": "Loss of NMe2 from (cyclopentadienyl)tris(dimethylamido)hafnium as a radical, in the gas", "ligands": {"Cp": "cyclopentadienyl", "NMe2": "dimethylamido"}, "about": "Each species is calculated as one uncharged molecule in vacuum, in its lowest form found, whatever its form in a real solid, liquid or vapour. Molecules are chosen to fill series, and some have never been made.", "series": ["Loss of NMe2 from MCp(NMe2)3 as a radical, in the gas", "Loss of X from HfCpX3 as a radical, in the gas", "Loss of NMe2 from Hf(NMe2)3Z as a radical, in the gas", "Loss of NMe2 from Hf(NMe2)ₙCp₄₋ₙ as a radical, in the gas"], "method": {"program": "The DFT code, in Gaussian basis sets, with all electrons and scalar relativity (X2C).", "structures": "Shapes, conformers and spins were searched with the learned potential OrbMol-v2. The lowest few of each spin were then relaxed in PBE0-D3(BJ), which also gave the harmonic vibrations. That used x2c-TZVPPall on C and H, and the energies' basis on other atoms.", "energies": "Single points on those structures, each with a search for lower electronic states, in x2c-TZVPPall (quadruple zeta from K on) with added diffuse functions, and with no counterpoise correction. Open shells are unrestricted, and so is a singlet where that lowers it. Each species has the spin that is lowest in ωB97M-V, which is the main method. ωB97M(2) is a double hybrid. Its second-order term can fail badly for a partly filled d shell, above all in the first row.", "CCSD(T)": "On restricted Hartree–Fock orbitals, in x2c-TZVPPall, plus MP2's change on going to x2c-QZVPPall with added diffuse functions. Hf to Hg instead have cc-pwCVTZ-PP and cc-pwCVQZ-PP, with core potentials. The valence is correlated, with any shells just under it, and the rest is frozen. It isn't extrapolated to a complete basis.", "thermal_terms": "An ideal gas at 1 bar, of rigid rotors with PBE0-D3(BJ)'s unscaled harmonic vibrations. The entropy of modes under about 100 cm⁻¹ is damped by Grimme's formula. Only one conformer counts, so entropies and free energies of floppy molecules are rough. All the methods share these terms, and the spin–orbit shift.", "charges_and_bond_orders": "Intrinsic charges and spin populations come from the DFT code's own form of intrinsic atomic orbitals, and bond orders are Wiberg–Mayer indices in similar orbitals.", "spin_orbit_coupling": "Its shift is that of self-consistent two-component PBE0, in a triple-zeta basis with spin–orbit core potentials on heavy atoms. A light degenerate radical has its first-order lowering instead, and a free F, Cl or Br atom has its hydride's shift plus that lowering (an atom's from the DFT code's built-in PBE atom)."}, "check_against_measurements": "This reaction counts as unchecked, as the check had too few cases like it. On 30 measured transition metals' bond enthalpies (nearly all to F, Cl or methyl, and none of them to Zr or Hf), ωB97M-V is off by a mean of 18 kJ/mol (4.8%), and passes the marks that were set beforehand.", "check_of_the_search": "Of 139 random reactions that were searched again, with 2.5 times the effort and other random starts, 0 of 263 species and 2 of 32 saddles came out over 4 kJ/mol lower. The largest fall in a barrier was 41 kJ/mol (13%). The reaction enthalpies moved by a mean of 0.1 kJ/mol (0.04%). That leaves out 1 whose repeat hadn't ended.", "products_less_reactants": {"enthalpy_at_298_K_kJ_per_mol": {"ωB97M-V": 376.3, "PBE0-D3(BJ)": 357.4, "r²SCAN-D4": 348.9, "ωB97M(2)": 383.1, "CCSD(T)": 381.8}, "agreement": "The 5 values agree on its sign. They span 34 kJ/mol, or 9% of ωB97M-V's.", "its_parts_kJ_per_mol": {"ωB97M-V electronic energy": 386.9, "spin–orbit shift": 0.0, "PBE0-D3(BJ) zero-point energy": -12.6, "heating to 298 K": 1.9}, "PBE0-D3(BJ)_entropy_at_298_K_J_per_mol_K": 200, "ωB97M-V_Gibbs_energy_at_1_bar_kJ_per_mol": {"298 K": 317, "500 K": 276, "700 K": 237}, "D3(BJ)_dispersion's_part_of_PBE0's_value_kJ_per_mol": 25.8}, "the_broken_bond_in_PBE0-D3(BJ)": {"ligand": "NMe2", "distances_Å": {"Hf–N": 2.047}, "bond_order": 0.93, "relaxed_force_constant_N_per_m": 283, "ligand's_intrinsic_charge_e": -0.34, "ligand's_Bader_charge_e": -0.61, "electronic_energy_to_part_the_unrelaxed_fragments_kJ_per_mol": 391, "their_relaxation_afterwards_kJ_per_mol": {"the rest": -22, "the ligand": -1}}, "ceilings_on_the_rate": {"method": "A rough ceiling, as no path was searched: the equilibrium constant, times the rate at which the two products would rejoin if every collision of hard spheres 5 Å across did so, and at most kT/h. A barrier to rejoining, a change of spin or the need to line up makes the real rate lower, perhaps by powers of ten. It's the forward rate alone, in the high-pressure limit, so a small molecule at a reactor's pressure can be far slower, and a surface far faster. The rates aren't checked against measurements, and an error of 10 kJ/mol changes one 8-fold at 300 °C. The methods share their entropies, whose error can be tenfold too, and isn't in the spread.", "200 °C": {"log10_of_the_rate_per_s": {"ωB97M-V": -21.3, "PBE0-D3(BJ)": -19.2, "r²SCAN-D4": -18.3, "ωB97M(2)": -22.1, "CCSD(T)": -21.9}, "spread_across_methods_in_powers_of_ten": 3.8, "in_ωB97M-V": {"set_by": "the products' parting", "ΔH_kJ_per_mol": 375, "log10_of_the_prefactor_of_exp(−ΔH/RT)_per_s": 20.1}}, "300 °C": {"log10_of_the_rate_per_s": {"ωB97M-V": -14.1, "PBE0-D3(BJ)": -12.4, "r²SCAN-D4": -11.6, "ωB97M(2)": -14.7, "CCSD(T)": -14.6}, "spread_across_methods_in_powers_of_ten": 3.1, "in_ωB97M-V": {"set_by": "the products' parting", "ΔH_kJ_per_mol": 374, "log10_of_the_prefactor_of_exp(−ΔH/RT)_per_s": 19.9}}, "400 °C": {"log10_of_the_rate_per_s": {"ωB97M-V": -9.1, "PBE0-D3(BJ)": -7.6, "r²SCAN-D4": -6.9, "ωB97M(2)": -9.6, "CCSD(T)": -9.5}, "spread_across_methods_in_powers_of_ten": 2.7, "in_ωB97M-V": {"set_by": "the products' parting", "ΔH_kJ_per_mol": 372, "log10_of_the_prefactor_of_exp(−ΔH/RT)_per_s": 19.8}}}, "species": [{"species": "HfCp(NMe2)3", "name": "(cyclopentadienyl)tris(dimethylamido)hafnium", "formula": "C11H23HfN3", "spin": "singlet", "starts_relaxed": {"by the learned potential": 44, "by DFT, until clearly higher": 1}, "in_PBE0-D3(BJ)": {"bonds_to_the_centre": [{"ligand": "Cp", "count": 1, "binds": "by 5 of its 5 possible donor atoms", "distances_Å": {"Hf–C": [2.515, 2.531, 2.541, 2.555, 2.555]}, "sum_of_those_bonds'_orders": 1.02, "ligand's_intrinsic_charge_e": -0.39}, {"ligand": "NMe2", "count": 3, "distances_Å": {"Hf–N": 2.044}, "bond_order": 0.98, "relaxed_force_constant_N_per_m": 293, "ligand's_intrinsic_charge_e": -0.31}], "angles_degrees": {"Cp–Hf–N": [112, 116, 118], "N–Hf–N": [102, 103, 105]}, "centre's_charge_e": {"intrinsic": 1.34, "Bader": 2.39}, "dipole_moment_D": 0.19, "highest_filled_level_eV": -5.57, "orbital_gap_eV": 5.29, "zero_point_energy_kJ_per_mol": 862.3, "entropy_at_298_K_J_per_mol_K": 610, "strongest_harmonic_infrared_bands_[cm⁻¹,km/mol]": [[992, 345], [1286, 141], [2955, 401], [2964, 403], [2994, 210]], "atoms_Å": "Hf 0.000 0.000 0.000; C 1.591 1.993 -0.160; C 2.215 0.937 -0.863; C 1.432 0.645 -1.997; C 0.316 1.507 -1.988; C 0.419 2.345 -0.854; H 1.942 2.438 0.759; H 3.131 0.439 -0.586; H 1.637 -0.121 -2.729; H -0.480 1.530 -2.718; H -0.286 3.110 -0.569; C -0.023 -1.059 2.782; N 0.843 -0.414 1.815; C 2.146 -0.202 2.388; H 0.371 -2.041 3.083; H -0.124 -0.457 3.697; H -1.024 -1.212 2.374; H 2.816 0.292 1.687; H 2.092 0.417 3.296; H 2.616 -1.153 2.682; C -0.749 -1.980 -2.220; N -0.263 -1.824 -0.874; C 0.081 -3.098 -0.294; H -1.024 -1.017 -2.659; H 0.000 -2.445 -2.880; H -1.646 -2.616 -2.254; H 0.857 -3.615 -0.878; H 0.458 -2.973 0.722; H -0.790 -3.770 -0.252; C -2.194 1.663 1.295; N -1.924 0.501 0.488; C -3.140 -0.133 0.053; H -2.802 1.408 2.176; H -1.268 2.110 1.667; H -2.741 2.442 0.741; H -2.921 -1.028 -0.531; H -3.758 0.536 -0.567; H -3.764 -0.437 0.908"}}, {"species": "HfCp(NMe2)2", "name": "(cyclopentadienyl)bis(dimethylamido)hafnium", "formula": "C9H17HfN2", "spin": "doublet", "⟨S²⟩_in_ωB97M-V": 0.752, "starts_relaxed": {"by the learned potential": 32, "by DFT, until clearly higher": 2}, "in_PBE0-D3(BJ)": {"bonds_to_the_centre": [{"ligand": "Cp", "count": 1, "binds": "by 5 of its 5 possible donor atoms", "distances_Å": {"Hf–C": [2.452, 2.467, 2.474, 2.548, 2.553]}, "sum_of_those_bonds'_orders": 1.22, "ligand's_intrinsic_charge_e": -0.4}, {"ligand": "NMe2", "count": 2, "distances_Å": {"Hf–N": 2.033}, "bond_order": 1.02, "relaxed_force_constant_N_per_m": 299, "ligand's_intrinsic_charge_e": -0.3}], "angles_degrees": {"Cp–Hf–N": [116, 129], "N–Hf–N": [114]}, "centre's_charge_e": {"intrinsic": 1.03, "Bader": 1.88}, "centre's_intrinsic_spin_population": 0.98, "dipole_moment_D": 0.43, "highest_filled_level_eV": -3.97, "orbital_gap_eV": 3.04, "zero_point_energy_kJ_per_mol": 647.0, "entropy_at_298_K_J_per_mol_K": 530, "strongest_harmonic_infrared_bands_[cm⁻¹,km/mol]": [[986, 166], [1289, 92], [2964, 266], [2972, 231], [3004, 161]], "atoms_Å": "Hf 0.000 0.000 0.000; C -1.293 -2.073 0.741; C -2.225 -1.237 0.109; C -2.317 -0.032 0.849; C -1.456 -0.153 1.967; C -0.791 -1.400 1.880; H -0.975 -3.046 0.399; H -2.754 -1.451 -0.807; H -2.980 0.792 0.637; H -1.296 0.594 2.730; H -0.077 -1.793 2.586; C 0.079 -2.029 -2.482; N 0.536 -0.874 -1.755; C 1.635 -0.242 -2.459; H -0.253 -1.758 -3.494; H 0.879 -2.776 -2.596; H -0.756 -2.509 -1.974; H 1.334 0.067 -3.469; H 1.978 0.658 -1.940; H 2.495 -0.919 -2.563; C 2.667 1.508 0.574; N 1.227 1.517 0.596; C 0.709 2.725 1.191; H 3.089 1.620 1.583; H 3.072 2.327 -0.040; H 3.048 0.568 0.167; H -0.385 2.717 1.206; H 1.014 3.619 0.629; H 1.058 2.854 2.227"}}, {"species": "NMe2", "name": "dimethylaminyl radical", "formula": "C2H6N", "smiles": "C[N]C", "spin": "doublet", "⟨S²⟩_in_ωB97M-V": 0.754}], "run_times": ["search over shapes, conformers and spins, with the learned potential OrbMol-v2, 3 runs (9 to 38 atoms): 11 to 651 s each on 4 vCPUs (AMD EPYC).", "PBE0-D3(BJ) relaxations and vibrations, in the DFT code, 2 runs (29 to 38 atoms): 470 to 764 s each on 16 vCPUs (AMD EPYC).", "single points in four functionals, with PBE0's charges and bond orders, in the DFT code, 2 runs (29 to 38 atoms): 224 to 268 s each on 16 vCPUs (AMD EPYC).", "PBE0-D3(BJ) relaxations and vibrations, in the DFT code (9 atoms): 16 s on 4 vCPUs (AMD EPYC).", "single points in four functionals, with PBE0's charges and bond orders, in the DFT code (9 atoms): 31 s on 4 vCPUs (AMD EPYC).", "PBE0 single points without and with spin–orbit coupling, in the DFT code (38 atoms): 16 s on 16 vCPUs (AMD EPYC).", "CCSD(T) in a triple-zeta basis, and MP2 in a quadruple-zeta one, in the DFT code, 2 runs (29 to 38 atoms): 158 to 189 s each on one H200.", "PBE0 single points without and with spin–orbit coupling, in the DFT code (29 atoms): 278 s on 8 vCPUs (AMD EPYC).", "PBE0 single points without and with spin–orbit coupling, in the DFT code (9 atoms): 23 s on 4 vCPUs (AMD EPYC).", "CCSD(T) in a triple-zeta basis, and MP2 in a quadruple-zeta one, in the DFT code (9 atoms): 28 s on 8 vCPUs (AMD EPYC).", "PBE0-D3(BJ) single points of the two unrelaxed fragments, in the DFT code (29 atoms): 15 s on 16 vCPUs (AMD EPYC)."]}